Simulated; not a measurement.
{"formula": "Ca2CoAgN", "space_group": "P4/mmm", "property": "electric field gradients and quadrupole couplings", "method": {"name": "r²SCAN", "program": "dft", "known_error": "In our tests on 74 crystals, none a known magnet or with a U, 83 quadrupole couplings lay typically 10% from the measured ones, but small ones can be far off, and in four salts with nearly degenerate d orbitals Fe's Mössbauer splittings were mostly 1.6 to 3 times too large."}, "notes": ["The gradients are those of the magnetic state, whose order, uneven filling of the orbitals or slight distortion can give a site a gradient or an asymmetry that the structure's symmetry forbids.", "The remaining notes are on the crystal's structure and ground state.", "r²SCAN can give a metal moments that are too large, or that the real one lacks, and can choose the wrong order.", "r²SCAN puts the magnetic metals Cr, Fe and Co too low in energy beside many of their compounds, so this crystal's energy above the hull may be too high."], "caution": "Some of these results are doubtful; see the notes after them.", "structure": {"cell": {"a": 5.062, "c": 3.553}, "sites": [["Ca", "2e", 0, 0.5, 0.5], ["Co", "1a", 0, 0, 0], ["Ag", "1c", 0.5, 0.5, 0], ["N", "1b", 0, 0, 0.5]], "relaxed_in": "r²SCAN", "starting_structure": "a calculated one from the Alexandria database"}, "values": {"sites": null}, "ground_state": {"method": "r²SCAN", "program": "dft", "energy_above_hull_meV_per_atom": 57, "magnetic_order": "antiferromagnetic"}, "notes_on_the_results": {"notes": ["The gradients are for atoms at rest. Vzz is the tensor's principal value of largest size, in 10²¹ V/m², and η its asymmetry. C_Q is the size of eQVzz/h, for ⁵⁹Co, which has spin 7/2 and Q = +420 mb (Stone, IAEA, INDC(NDS)-0833, 2021). None is given as a value, since a gradient at Co didn't settle.", "The gradient at Co didn't settle, since its Vzz of about +0.25 changes by 0.09 on a coarser mesh of k-points.", "Vzz at other sites: Ca −4.50, Ag −3.86, N −2.55.", "At another element's site that isn't called unsure, a coarser mesh of k-points may change the gradient by up to a quarter, or by 0.04 × 10²¹ V/m² where it is small."]}, "run_times": {"this_property": ["r²SCAN single point with electric field gradients, 2 runs (10 atoms, spin-polarised): 21 s (972 k-points) and 35 s (2,048 k-points) on 16 vCPUs (AMD EPYC)."]}}